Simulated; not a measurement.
{"formula": "Cs2Ce3S6", "space_group": "C2/m", "property": "electric field gradients and quadrupole couplings", "method": {"name": "r²SCAN+rVV10", "program": "dft", "known_error": "In our tests on 74 crystals, none a known magnet or with a U, 83 quadrupole couplings lay typically 10% from the measured ones, but small ones can be far off, and in four salts with nearly degenerate d orbitals Fe's Mössbauer splittings were mostly 1.6 to 3 times too large."}, "notes": ["The gradients are for atoms at rest. Vzz is the tensor's principal value of largest size. A coupling is the size of eQVzz/h, for the isotope's tabulated quadrupole moment Q (Stone, IAEA, INDC(NDS)-0833, 2021). A site's number counts its element's sites in the structure's order.", "Spin–orbit coupling is left out, which can move the gradients at and beside Ce. In our tests it moved some heavy elements' by next to nothing, and Bi's in Bi₂Se₃ by over half.", "The gradients are those of the magnetic state, whose order, uneven filling of the orbitals or slight distortion can give a site a gradient or an asymmetry that the structure's symmetry forbids. Where it makes a site's atoms differ, the largest is given. An NQR line leaves out the hyperfine field of that order, which would split it.", "The remaining notes are on the crystal's structure and ground state.", "r²SCAN leaves the 4f electron of trivalent Ce at the Fermi level, which can make an insulator a metal. A partly filled 4f shell has several states in r²SCAN, and a calculation can end in one that is up to 0.1 eV per atom above the lowest.", "r²SCAN+rVV10 can give a metal moments that are too large, or that the real one lacks, and can choose the wrong order."], "caution": "Some of these results are doubtful; see the notes after them.", "structure": {"cell": {"a": 7.222, "b": 12.505, "c": 8.466, "beta": 106.46}, "sites": [["Cs", "4g", 0, 0.167, 0], ["Ce", "2c", 0, 0, 0.5], ["Ce", "4h", 0, 0.3341, 0.5], ["S", "4i", 0.2714, 0, 0.3199], ["S", "8j", 0.2252, 0.1678, 0.6795]], "relaxed_in": "r²SCAN+rVV10", "starting_structure": "a calculated one from the Alexandria database"}, "values": {"sites": {"Cs": {"Vzz_1e21_V_per_m2": -11.7, "asymmetry": 0.0, "isotope": "133Cs", "quadrupole_coupling_size_MHz": 0.969, "highest_NQR_line_MHz": 0.208}, "Ce1": {"Vzz_1e21_V_per_m2": null}, "Ce2": {"Vzz_1e21_V_per_m2": null}, "S1": {"Vzz_1e21_V_per_m2": 0.53, "asymmetry": 0.4, "Vzz_axis": "at 69° to its shortest bond (to Ce)", "isotope": "33S", "quadrupole_coupling_size_MHz": 0.888, "highest_NQR_line_MHz": 0.456}, "S2": {"Vzz_1e21_V_per_m2": 0.41, "asymmetry": 0.51, "Vzz_axis": "at 71° to its shortest bond (to Ce)", "isotope": "33S", "quadrupole_coupling_size_MHz": 0.688, "highest_NQR_line_MHz": 0.359}}}, "ground_state": {"method": "r²SCAN+rVV10", "program": "dft", "energy_above_hull_meV_per_atom": 10, "magnetic_order": "ferromagnetic", "kind_of_order_is_decided_in_this_method": false}, "notes_on_the_results": {"notes": ["In 10²¹ V/m², Vzz comes out as +7.14 (asymmetry 0.16) at Ce1 and +7.06 (asymmetry 0.07) at Ce2. That isn't given as a value, since the f shell may be partly filled, and this calculation can't be relied on for which of its orbitals are filled.", "By Löwdin's projections, S1's p orbital along the axis of Vzz holds 1.56 electrons, and the two across it 1.57 each on average; S2's p orbital along the axis of Vzz holds 1.56 electrons, and the two across it 1.57 each on average. These counts move charge from anions to cations, so they compare only between sites with like neighbours, and to about 0.03 electron. In our tests an imbalance of under 0.2 electron followed the gradient poorly.", "At Cs, a coarser mesh of k-points may change the gradient by up to a quarter, or by 0.04 × 10²¹ V/m² where it is small.", "The remaining notes are on the crystal's structure and ground state.", "The magnetic order is undecided, since the lowest states are too close to rank with confidence."]}, "run_times": {"this_property": ["r²SCAN+rVV10 single point with electric field gradients, 2 runs (11 atoms, spin-polarised): 2.1 min (240 k-points) and 6.5 min (567 k-points) on 16 vCPUs (Intel Xeon).", "r²SCAN+rVV10 single point (11 atoms, 294 k-points, spin-polarised): 2.8 min on 16 vCPUs (Intel Xeon).", "Together these used 3.0 vCPU-hours."]}}